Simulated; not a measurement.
{"formula": "Fr2KGdF6", "space_group": "P-1", "property": "electric field gradients and quadrupole couplings", "method": {"name": "r²SCAN", "program": "dft", "known_error": "In our tests on 74 crystals, none a known magnet or with a U, 83 quadrupole couplings lay typically 10% from the measured ones, but small ones can be far off, and in four salts with nearly degenerate d orbitals Fe's Mössbauer splittings were mostly 1.6 to 3 times too large."}, "notes": ["The gradients are for atoms at rest. Vzz is the tensor's principal value of largest size. A coupling is the size of eQVzz/h, for the isotope's tabulated quadrupole moment Q (Stone, IAEA, INDC(NDS)-0833, 2021). A site's number counts its element's sites in the structure's order.", "Spin–orbit coupling is left out, which can move the gradients at and beside Gd. In our tests it moved some heavy elements' by next to nothing, and Bi's in Bi₂Se₃ by over half.", "The gradient at Gd is less sure than the known error says: in our tests on three metals, Gd's was 0.4 to 1.6 times the measured one.", "We haven't compared a gradient at Fr with measurement, so the known error doesn't cover it.", "The gradients are those of the magnetic state, whose order, uneven filling of the orbitals or slight distortion can give a site a gradient or an asymmetry that the structure's symmetry forbids. Where it makes a site's atoms differ, the largest is given. An NQR line leaves out the hyperfine field of that order, which would split it.", "The remaining notes are on the crystal's structure and ground state.", "The crystal's structure is within 0.1 Å of space group I4/m.", "Nearly all the compounds of Fr from which the hull is built are copies of like elements' compounds, so a missing competing phase is likelier than usual.", "The gap of a halide in r²SCAN is typically 25 to 35% too narrow, by our tests.", "With spin–orbit coupling a gap in r²SCAN is usually too narrow, so it needn't be nearer the real one than the gap without.", "r²SCAN can choose the wrong magnetic order, or give one to a crystal that really has none."], "caution": "Some of these results are doubtful; see the notes after them.", "structure": {"cell": {"a": 6.766, "b": 6.766, "c": 6.773, "alpha": 60.06, "beta": 60.07, "gamma": 90}, "sites": [["Fr", "2i", 0.2499, 0.7499, 0.5], ["K", "1a", 0, 0, 0], ["Gd", "1e", 0.5, 0.5, 0], ["F", "2i", 0.2515, 0.2862, 1.0005], ["F", "2i", 0.2672, 0.272, 0.4618], ["F", "2i", 0.2888, 0.7506, 0.9953]], "relaxed_in": "r²SCAN", "starting_structure": "a guess, made by putting other elements into another crystal's structure, with its cell estimated from like compounds, by learned potentials and a fit to DFT's volumes"}, "values": {"sites": {"Fr": {"Vzz_1e21_V_per_m2": -1.69, "asymmetry": 0.02}, "K": {"Vzz_1e21_V_per_m2": 0.041, "asymmetry": 0.23, "Vzz_axis": "at 23° to its shortest bond (to F)", "isotope": "39K", "quadrupole_coupling_size_MHz": 0.06, "highest_NQR_line_MHz": 0.03}, "Gd": {"Vzz_1e21_V_per_m2": 0.12, "asymmetry": 0.22, "isotope": "155Gd", "quadrupole_coupling_size_MHz": 3.69, "highest_NQR_line_MHz": 1.86}, "F1": {"Vzz_1e21_V_per_m2": 0.096, "asymmetry": 0.79}, "F2": {"Vzz_1e21_V_per_m2": 0.031, "asymmetry": 0.1}, "F3": {"Vzz_1e21_V_per_m2": 0.096, "asymmetry": 0.84}}}, "ground_state": {"method": "r²SCAN", "program": "dft", "energy_above_hull_meV_per_atom": 0, "magnetic_order": "ferromagnetic", "kind_of_order_is_decided_in_this_method": false}, "notes_on_the_results": {"notes": ["Where the asymmetry is near 1, Vzz's sign and axis say little.", "The remaining notes are on the crystal's structure and ground state.", "The magnetic order is undecided, since the lowest states are too close to rank with confidence."]}, "run_times": {"this_property": ["r²SCAN single point with electric field gradients (10 atoms, 6×6×6 k-mesh, spin-polarised): 56 s on 16 vCPUs (Intel Xeon)."]}}